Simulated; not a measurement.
{"formula": "GeSi", "space_group": "P-3m1", "property": "band gap", "method": {"name": "HSE06, without phonons or spin–orbit coupling, but for the values that name the coupling", "program": "dft"}, "notes": ["HSE06's band edges were sought on its k-mesh, at points where the ground state's bands lie at or near their edges, and where its own levels pointed to a narrower gap. So a place that symmetry doesn't fix is usually taken from those bands, and is only rough.", "In our tests on 16 gaps under 4 eV, HSE06 with the coupling was 0.2 eV narrower than measured on average, and it can be 1 eV narrower in an ionic crystal.", "Coordinates of k are in the reciprocal axes of the conventional cell."], "caution": "The crystal's structure or ground state is in some doubt; see the notes after the results.", "structure": {"cell": {"a": 3.908, "c": 6.463}, "sites": [["Ge", "2d", "1/3", "2/3", 0.0677], ["Si", "2d", "1/3", "2/3", 0.4413]], "relaxed_in": "r²SCAN", "starting_structure": "a calculated one from the Alexandria database"}, "values": {"band_gap_eV": 0.73, "gap_type": "indirect, but nearly direct", "valence_top_at": "Γ", "conduction_bottom_at": "near k = (0.37, 0, 0.33)", "least_direct_gap_eV": 0.76, "least_direct_gap_at": "Γ", "band_gap_with_spin_orbit_eV": 0.66}, "measured": ["Measured on Si0.5Ge0.5 (alloy, amorphous): optical gap 1.45 eV (film, hydrogenated a-Si,Ge:H, about 50 at.% Ge, glow discharge, Tauc plot).", "Measured on Si0.5Ge0.5 (alloy, amorphous): optical gap 1.43 eV (film, hydrogenated a-Si,Ge:H, about 50 at.% Ge, magnetron sputtered, Tauc plot)."], "ground_state": {"method": "r²SCAN", "program": "dft", "energy_above_hull_meV_per_atom": 27, "band_gap_eV": 0.4, "magnetic_order": "none"}, "notes_on_the_results": {"notes": ["The gap with spin–orbit coupling is HSE06's, less the 0.07 eV that the coupling takes from the gap in r²SCAN on this structure.", "The remaining notes are on the crystal's structure and ground state.", "Another structure of this formula, one from the Materials Project in space group P2_1, lies 19 meV per atom below the crystal."], "on_the_method": {"known_error": "In our tests on 27 semiconductors to which it gave under 1 eV, HSE06 missed the measured gap by 0.2 eV on average."}}, "run_times": {"this_property": ["HSE06 single point with band energies (4 atoms, 240 k-points, bands at 3 k-points): 10 s on 16 vCPUs (AMD EPYC).", "r²SCAN+SOC single point with band energies (4 atoms, 240 k-points, with a search for the band edges over many further k-points): 8 s on 16 vCPUs (Intel Xeon).", "Together these used 4.8 vCPU-minutes.", "Of these, the runs added for a study of the band edges with spin–orbit coupling (methods run: r²SCAN+SOC) used 2.1 vCPU-minutes.", "A calculation may also rest on runs that weren't added for it."]}}